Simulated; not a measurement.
{"series": "P on As in GaAs", "what_changes": "the dopant's concentration, and with it the shape of its ordered array", "about": "These values are gathered from the members' own records, and the series may have further members that aren't given here. A pair of members is compared in the methods that have both. The methods disagree on it if two put it in opposite orders, each by more than any stated margin, and it's otherwise too close to tell if one is within that margin. Signs are counted likewise. A percentage is null where the mean size is within the margin. Agreement between methods doesn't show that they're right.", "quantities": [{"quantity": "free electrons for each dopant, with holes negative", "methods_and_checks": ["Plane-wave PAW calculations in VASP 6.6.1 (our patched build) of ordered supercells with the undoped lattice, on r²SCAN's structures (with rVV10 in a layered host), with no spin–orbit coupling. Our own script unfolds their bands onto the host's."], "members": [{"member": "1.56% of the As sites (3.4×10²⁰ cm⁻³)", "r²SCAN": 0.0, "TASK": 0.0, "LAK": 0.0}, {"member": "3.12% of the As sites (6.9×10²⁰ cm⁻³)", "HSE06": 0.0, "r²SCAN": 0.0, "TASK": 0.0, "LAK": 0.0}, {"member": "6.25% of the As sites (1.4×10²¹ cm⁻³)", "HSE06": 0.0, "r²SCAN": 0.0, "TASK": 0.0, "LAK": 0.0}], "agreement": {"margin": 0.15, "all methods": {"on_each_member's_sign": {"agree": 0, "disagree": 0, "too_close_to_tell": 3}, "on_each_pair's_order": {"agree": 0, "disagree": 0, "too_close_to_tell": 3}}, "TASK against r²SCAN": {"on_each_member's_sign": {"agree": 0, "disagree": 0, "too_close_to_tell": 3}, "on_each_pair's_order": {"agree": 0, "disagree": 0, "too_close_to_tell": 3}, "mean_difference": 0.0, "mean_absolute_difference_as_percent_of_the_mean_size": null, "mean_absolute_difference_in_changes_between_members_as_percent_of_their_mean_size": null}, "LAK against r²SCAN": {"on_each_member's_sign": {"agree": 0, "disagree": 0, "too_close_to_tell": 3}, "on_each_pair's_order": {"agree": 0, "disagree": 0, "too_close_to_tell": 3}, "mean_difference": 0.0, "mean_absolute_difference_as_percent_of_the_mean_size": null, "mean_absolute_difference_in_changes_between_members_as_percent_of_their_mean_size": null}, "HSE06 against r²SCAN": {"on_each_member's_sign": {"agree": 0, "disagree": 0, "too_close_to_tell": 2}, "on_each_pair's_order": {"agree": 0, "disagree": 0, "too_close_to_tell": 1}, "mean_difference": 0.0, "mean_absolute_difference_as_percent_of_the_mean_size": null, "mean_absolute_difference_in_changes_between_members_as_percent_of_their_mean_size": null}}}, {"quantity": "the gap between the cell's own filled and empty bands, at the undoped lattice, in eV", "methods_and_checks": ["Plane-wave PAW calculations in VASP 6.6.1 (our patched build) of ordered supercells with the undoped lattice, on r²SCAN's structures (with rVV10 in a layered host), with no spin–orbit coupling. Our own script unfolds their bands onto the host's. It's over the k-points that were run, and counts the dopant's own bands. It's negative where they overlap, and isn't given where the carriers are clearly free or a band is partly filled. "], "members": [{"member": "1.56% of the As sites (3.4×10²⁰ cm⁻³)", "r²SCAN": 0.93, "TASK": 1.548, "LAK": 1.421}, {"member": "3.12% of the As sites (6.9×10²⁰ cm⁻³)", "HSE06": 1.313, "r²SCAN": 0.937, "TASK": 1.556, "LAK": 1.424}, {"member": "6.25% of the As sites (1.4×10²¹ cm⁻³)", "HSE06": 1.322, "r²SCAN": 0.947, "TASK": 1.572, "LAK": 1.426}], "agreement": {"margin": 0.01, "all methods": {"on_each_member's_sign": {"agree": 3, "disagree": 0}, "on_each_pair's_order": {"agree": 0, "disagree": 0, "too_close_to_tell": 3}}, "TASK against r²SCAN": {"on_each_member's_sign": {"agree": 3, "disagree": 0}, "on_each_pair's_order": {"agree": 1, "disagree": 0, "too_close_to_tell": 2}, "mean_difference": 0.621, "mean_absolute_difference_as_percent_of_the_mean_size": 66.2, "mean_absolute_difference_in_changes_between_members_as_percent_of_their_mean_size": 41.2}, "LAK against r²SCAN": {"on_each_member's_sign": {"agree": 3, "disagree": 0}, "on_each_pair's_order": {"agree": 0, "disagree": 0, "too_close_to_tell": 3}, "mean_difference": 0.486, "mean_absolute_difference_as_percent_of_the_mean_size": 51.8, "mean_absolute_difference_in_changes_between_members_as_percent_of_their_mean_size": 70.6}, "HSE06 against r²SCAN": {"on_each_member's_sign": {"agree": 2, "disagree": 0}, "on_each_pair's_order": {"agree": 0, "disagree": 0, "too_close_to_tell": 1}, "mean_difference": 0.376, "mean_absolute_difference_as_percent_of_the_mean_size": 39.9, "mean_absolute_difference_in_changes_between_members_as_percent_of_their_mean_size": null}}}, {"quantity": "the change in the gap between the host's band edges, at the undoped lattice, in eV", "methods_and_checks": ["Plane-wave PAW calculations in VASP 6.6.1 (our patched build) of ordered supercells with the undoped lattice, on r²SCAN's structures (with rVV10 in a layered host), with no spin–orbit coupling. Our own script unfolds their bands onto the host's. None of these functionals has the carriers' dynamical screening, which narrows a real doped crystal's gap, and only the hybrid has part of their exchange. The gap's narrowing by carriers missed our check: for Si in β-Ga₂O₃ and Zn in GaAs, HSE06 gave only about 12% of that inferred from measurements, and the meta-GGAs about 5%. For 11 isovalent dopants in tetrahedral hosts and In₂O₃, HSE06's change of gap, with the lattice free, always had the measured sign, and a median error of 0.02 eV, or 18% (15 to 34% in the meta-GGAs). It missed our check on the differences between one host's dopants. The array's shape matters. For 147 dopants in two shapes of cell, scaled to one concentration, r²SCAN's change of gap differed by a median of 0.012 eV (28% of it), and for one in ten by over 0.04 eV, or more than its own size. The edges are the host's own, at Γ and at Γ, and each is the mean of any states that the dopant splits, at one k-point of the cell. Its own states, a split-off one or another valley may lie further into the gap."], "members": [{"member": "1.56% of the As sites (3.4×10²⁰ cm⁻³)", "r²SCAN": 0.005, "TASK": 0.007, "LAK": 0.005}, {"member": "3.12% of the As sites (6.9×10²⁰ cm⁻³)", "HSE06": 0.01, "r²SCAN": 0.01, "TASK": 0.007, "LAK": 0.01}, {"member": "6.25% of the As sites (1.4×10²¹ cm⁻³)", "HSE06": 0.021, "r²SCAN": 0.022, "TASK": 0.036, "LAK": 0.021}], "agreement": {"margin": 0.01, "all methods": {"on_each_member's_sign": {"agree": 1, "disagree": 0, "too_close_to_tell": 2}, "on_each_pair's_order": {"agree": 2, "disagree": 0, "too_close_to_tell": 1}}, "TASK against r²SCAN": {"on_each_member's_sign": {"agree": 1, "disagree": 0, "too_close_to_tell": 2}, "on_each_pair's_order": {"agree": 2, "disagree": 0, "too_close_to_tell": 1}, "mean_difference": 0.00433, "mean_absolute_difference_as_percent_of_the_mean_size": 51.4, "mean_absolute_difference_in_changes_between_members_as_percent_of_their_mean_size": 100.0}, "LAK against r²SCAN": {"on_each_member's_sign": {"agree": 1, "disagree": 0, "too_close_to_tell": 2}, "on_each_pair's_order": {"agree": 2, "disagree": 0, "too_close_to_tell": 1}, "mean_difference": -0.000333, "mean_absolute_difference_as_percent_of_the_mean_size": 2.7, "mean_absolute_difference_in_changes_between_members_as_percent_of_their_mean_size": 5.9}, "HSE06 against r²SCAN": {"on_each_member's_sign": {"agree": 1, "disagree": 0, "too_close_to_tell": 1}, "on_each_pair's_order": {"agree": 1, "disagree": 0}, "mean_difference": -0.0005, "mean_absolute_difference_as_percent_of_the_mean_size": 3.1, "mean_absolute_difference_in_changes_between_members_as_percent_of_their_mean_size": 8.3}}}, {"quantity": "the change in the gap once the lattice is free, in eV", "methods_and_checks": ["Plane-wave PAW calculations in VASP 6.6.1 (our patched build) of ordered supercells with the undoped lattice, on r²SCAN's structures (with rVV10 in a layered host), with no spin–orbit coupling. Our own script unfolds their bands onto the host's. None of these functionals has the carriers' dynamical screening, which narrows a real doped crystal's gap, and only the hybrid has part of their exchange. The gap's narrowing by carriers missed our check: for Si in β-Ga₂O₃ and Zn in GaAs, HSE06 gave only about 12% of that inferred from measurements, and the meta-GGAs about 5%. For 11 isovalent dopants in tetrahedral hosts and In₂O₃, HSE06's change of gap, with the lattice free, always had the measured sign, and a median error of 0.02 eV, or 18% (15 to 34% in the meta-GGAs). It missed our check on the differences between one host's dopants. The array's shape matters. For 147 dopants in two shapes of cell, scaled to one concentration, r²SCAN's change of gap differed by a median of 0.012 eV (28% of it), and for one in ten by over 0.04 eV, or more than its own size. The edges are the host's own, at Γ and at Γ, and each is the mean of any states that the dopant splits, at one k-point of the cell. Its own states, a split-off one or another valley may lie further into the gap. To that is added the undoped host's change of gap, in r²SCAN, under the strain that would free the doped cell."], "members": [{"member": "1.56% of the As sites (3.4×10²⁰ cm⁻³)", "r²SCAN": 0.02, "TASK": 0.022, "LAK": 0.02}, {"member": "3.12% of the As sites (6.9×10²⁰ cm⁻³)", "HSE06": 0.04, "r²SCAN": 0.04, "TASK": 0.037, "LAK": 0.04}, {"member": "6.25% of the As sites (1.4×10²¹ cm⁻³)", "HSE06": 0.081, "r²SCAN": 0.081, "TASK": 0.095, "LAK": 0.081}], "agreement": {"margin": 0.01, "all methods": {"on_each_member's_sign": {"agree": 3, "disagree": 0}, "on_each_pair's_order": {"agree": 3, "disagree": 0}}, "TASK against r²SCAN": {"on_each_member's_sign": {"agree": 3, "disagree": 0}, "on_each_pair's_order": {"agree": 3, "disagree": 0}, "mean_difference": 0.00433, "mean_absolute_difference_as_percent_of_the_mean_size": 13.5, "mean_absolute_difference_in_changes_between_members_as_percent_of_their_mean_size": 27.9}, "LAK against r²SCAN": {"on_each_member's_sign": {"agree": 3, "disagree": 0}, "on_each_pair's_order": {"agree": 3, "disagree": 0}, "mean_difference": 0.0, "mean_absolute_difference_as_percent_of_the_mean_size": 0.0, "mean_absolute_difference_in_changes_between_members_as_percent_of_their_mean_size": 0.0}, "HSE06 against r²SCAN": {"on_each_member's_sign": {"agree": 2, "disagree": 0}, "on_each_pair's_order": {"agree": 1, "disagree": 0}, "mean_difference": 0.0, "mean_absolute_difference_as_percent_of_the_mean_size": 0.0, "mean_absolute_difference_in_changes_between_members_as_percent_of_their_mean_size": 0.0}}}, {"quantity": "the lattice's mean linear strain over the dopants' density, in Å³", "methods_and_checks": ["r²SCAN in VASP 6.6.1 (our patched build): the stress of an ordered supercell, relaxed at the undoped lattice, over the host's stiffness. Against measured lattices, for 17 dopants in Si, Ge, diamond, GaAs, GaSb and two oxides, the median error in the strain over the dopants' density was 0.25 Å³, or 9%, with every sign right, which passed our check. In those oxides, Nb's in SrTiO₃ was 1% too large, and Sn's in In₂O₃ 37% too small. It has no layered host."], "members": [{"member": "1.56% of the As sites (3.4×10²⁰ cm⁻³)", "r²SCAN": -1.83}, {"member": "3.12% of the As sites (6.9×10²⁰ cm⁻³)", "r²SCAN": -1.8}, {"member": "6.25% of the As sites (1.4×10²¹ cm⁻³)", "r²SCAN": -1.8}]}]}